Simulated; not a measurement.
{"formula": "Cu2S2O7", "space_group": "C2/c", "property": "band gap", "method": {"name": "HSE06, without phonons or spin–orbit coupling, but for the values that name the coupling", "program": "dft", "known_error": "In our tests on 80 compounds of Cu or Ag, HSE06 missed the measured gap by 0.35 eV on average, and was usually too narrow."}, "notes": ["Coordinates of k are in the reciprocal axes of the conventional cell.", "The remaining notes are on the crystal's structure and ground state.", "r²SCAN binds monovalent Cu in oxides too weakly against divalent Cu and the metal, by about 0.1 eV for each Cu atom in our test against measurement. So it makes Cu₂O unstable against CuO and Cu, though the real one is stable."], "structure": {"cell": {"a": 7.042, "b": 8.604, "c": 10.582, "beta": 111.82}, "sites": [["Cu", "8f", 0.1925, 0.0451, 0.0171], ["S", "8f", 0.2231, 0.183, 0.2984], ["O", "4e", 0, 0.2705, 0.25], ["O", "8f", 0.1453, 0.2093, 0.6052], ["O", "8f", 0.1982, 0.0311, 0.3519], ["O", "8f", 0.2358, 0.3314, 0.8262]], "relaxed_in": "r²SCAN", "starting_structure": "a calculated one from the Alexandria database"}, "values": {"band_gap_eV": 3.77, "gap_type": "indirect", "valence_top_at": "zone-boundary point k = (0, 1, 0)", "conduction_bottom_at": "Γ", "least_direct_gap_eV": 3.91, "least_direct_gap_at": "Γ", "band_gap_with_spin_orbit_eV": 3.76}, "ground_state": {"method": "r²SCAN", "program": "dft", "energy_above_hull_meV_per_atom": 159, "band_gap_eV": 2.23, "magnetic_order": "none"}, "notes_on_the_results": {"notes": ["The gap with spin–orbit coupling is HSE06's, less the 0.01 eV that the coupling takes from the gap in r²SCAN on this structure.", "The remaining notes are on the crystal's structure and ground state.", "Another structure of this formula, one built by analogy with a form of Ag₂S₂O₇, in space group P-1, lies 12 meV per atom below the crystal."]}, "run_times": {"this_property": ["HSE06 single point with band energies (22 atoms, 45 k-points, bands at 6 k-points): 30 s on 16 vCPUs (AMD EPYC).", "r²SCAN+SOC single point with band energies (22 atoms, 45 k-points, with a search for the band edges over many further k-points): 26 s on 16 vCPUs (AMD EPYC).", "Together these used 15 vCPU-minutes.", "Of these, the runs added for a study of the band edges with spin–orbit coupling (methods run: r²SCAN+SOC) used 6.9 vCPU-minutes.", "A calculation may also rest on runs that weren't added for it."]}}